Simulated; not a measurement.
{"formula": "CrIr2Zn", "space_group": "P4/mmm", "property": "relaxed structure and formation energy", "method": {"name": "r²SCAN", "program": "dft", "known_error": "On magnetic metals in our tests, it missed measured formation enthalpies by 0.08 eV per atom and volumes by 2% on average. Its competing phases and elements may have used any of our builds. Put on one zero, their energies agreed within 0.13 meV per atom in nine of ten, but about one magnetic run in fifty ended in another state."}, "notes": ["A learned potential took the relaxation's first steps, and DFT finished it. No distortion of lower symmetry was looked for, except any that an order of spins or orbitals brings, so the crystal may be unstable against one.", "The values with spin–orbit coupling rest on a further run, with no atom moved and the spins started along c. All the others leave it out.", "The hull is built from a list of measured and predicted phases of these elements, in the same method. Most of those were relaxed by a learned potential and then loosely by DFT, which in a few left the potential's cell as it was.", "In our tests the cohesive energies of 22 transition metals missed by 0.4 eV per atom on average, and a compound carries its elements' errors in proportion.", "The states at the Fermi level are averaged over about 0.1 eV.", "The formation energy is relative to antiferromagnetic bcc Cr, fcc Ir and hcp Zn.", "r²SCAN puts the magnetic metals Cr, Fe and Co too low in energy beside many of their compounds, so one that has been made can seem unstable, most of all where that element is among its competing phases. In our tests, the formation energies of CoSb, Co₂P, Zr₂Co, HfCo₂, FeGe, FeSi and Cr₃Si lay about 0.1 to 0.2 eV per atom above measured ones, but those of Pt's alloys with Cr or Fe (CrPt₃, FePt, FePt₃ and Fe₃Pt) lay about as far below.", "r²SCAN can give a metal moments that are too large, or that the real one lacks, and can choose the wrong order."], "values": {"formation_energy_eV_per_atom": -0.254, "energy_above_hull_meV_per_atom": 20, "cohesive_energy_eV_per_atom": 5.06, "band_gap_eV": 0.0, "states_at_fermi_level_per_eV_per_atom": 0.58, "unenhanced_sommerfeld_coefficient_mJ_per_K2_per_mol_of_atoms": 1.36, "density_g_per_cm3": 15.33, "volume_Å3_per_atom": 13.59, "magnetic_order": "antiferromagnetic", "kind_of_order_is_decided_in_this_method": true, "net_moment_μB_per_formula_unit": 0.0, "formation_energy_with_spin_orbit_eV_per_atom": -0.246, "band_gap_with_spin_orbit_eV": 0.0, "states_at_fermi_level_with_spin_orbit_per_eV_per_atom": 0.63, "dimensions_of_bonding": 3, "is_polar": false, "nearest_neighbours_Å": {"Cr–Ir": 2.62, "Ir–Zn": 2.67}, "neighbours": {"Cr": "8 Ir at 2.62 Å and 4 Cr at 2.77 Å [cuboctahedron]", "Ir": "4 Cr at 2.62 Å, 4 Zn at 2.67 Å and 4 Ir at 2.77 Å [cuboctahedron]", "Zn": "8 Ir at 2.67 Å and 4 Zn at 2.77 Å [cuboctahedron]"}, "shortest_distances_of_other_pairs_Å": {"Cr–Zn": 3.55}, "lowest_mixture_of_other_formulas": [{"formula": "CrIr", "space_group": "Pmma", "share_of_atoms": 0.361, "formation_energy_eV_per_atom": -0.249, "structure_is_by_analogy": true}, {"formula": "Ir4Zn9", "space_group": "I4/mmm", "share_of_atoms": 0.361, "formation_energy_eV_per_atom": -0.305, "structure_is_from": "our own calculations"}, {"formula": "CrIr3", "space_group": "Pm-3m", "share_of_atoms": 0.278, "formation_energy_eV_per_atom": -0.249, "structure_is_from": "the Materials Project"}], "energy_above_that_mixture_meV_per_atom": 15}, "structure": {"cell": {"a": 2.769, "c": 7.091}, "sites": [["Cr", "1a", 0, 0, 0], ["Ir", "2h", 0.5, 0.5, 0.245], ["Zn", "1b", 0, 0, 0.5]], "relaxed_in": "r²SCAN", "before_relaxation": {"source": "a calculated one from the Alexandria database", "space_group": "P4/mmm", "cell": {"a": 2.753, "c": 7.221}, "sites": [["Cr", "1a", 0, 0, 0], ["Ir", "2h", 0.5, 0.5, 0.2352], ["Zn", "1b", 0, 0, 0.5]]}}, "notes_on_the_results": {"notes": ["The crystal lies 20 meV per atom above another structure of this formula, one built by analogy with a form of MnIr₂Zn, in space group Fm-3m. That structure has a formation energy of −0.274 eV per atom and 13.5 Å³ per atom, and is listed with 4 atoms in its primitive cell. On its own mesh of k-points, that structure's gap is zero in r²SCAN.", "The relaxed crystal is itself among the listed phases, one from Alexandria."]}, "run_times": {"relaxation_and_ground_state": ["The learned potential PET-OMat, first guess at the structure, which DFT may not use (4 atoms): 13 s on 4 vCPUs (Intel Xeon).", "r²SCAN single point, 13 runs: from 5 s (4 atoms, 588 k-points, light settings) to 18 s (8 atoms, 800 k-points, spin-polarised) on 4 vCPUs (AMD EPYC), summing to 2.3 min.", "r²SCAN single point (16 atoms, 192 k-points, spin-polarised, light settings): 8 s on 16 vCPUs (AMD EPYC).", "r²SCAN relaxation (4 atoms, 726 k-points, spin-polarised, 8 steps): 23 s on 4 vCPUs (AMD EPYC).", "r²SCAN relaxation, 2 runs (spin-polarised, 6 steps): 10 s (8 atoms, 400 k-points) and 14 s (4 atoms, 3,888 k-points) on 16 vCPUs (AMD EPYC).", "r²SCAN single point with band energies (8 atoms, 800 k-points, bands at 184 k-points, spin-polarised): 10 s on 16 vCPUs (AMD EPYC).", "r²SCAN single point with density of states (8 atoms, 243 k-points, 1,944-point k-mesh for the density of states, spin-polarised): 11 s on 16 vCPUs (AMD EPYC).", "r²SCAN+SOC single point with density of states (8 atoms, 243 k-points, 1,944-point k-mesh for the density of states): 21 s on 16 vCPUs (AMD EPYC).", "Together these used 31 vCPU-minutes."]}}